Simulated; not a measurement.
{"formula": "DyFe5P3", "space_group": "Pnma", "property": "orbital make-up of the electronic states", "method": {"name": "r²SCAN, with Löwdin's projections of the states", "program": "our DFT code", "known_error": "In our tests on 61 crystals, our DFT code and VASP agreed within 0.05 eV on a centre and 1 point on a share nine times in ten, but another choice of orbitals often changes a share by 10 to 60% of itself, and typically moves a centre by 0.1 eV, or by 0.3 for an early metal's d and 0.7 for a metal's p."}, "notes": ["Our DFT code projects the states on free atoms' orbitals, made orthogonal by Löwdin's method, and our own script averages over energy, so counts and shares are approximate.", "A shell's centre is the mean energy of the middle 80% of its filled states, over all its element's atoms, and its marks are the means around their 10% and 90% points. Its count includes its share of the bonds, so a formally empty shell has one too.", "Energies are from the Fermi level, and states are counted down to −12 eV, or −17 for Dy 5d and P 3p. A shell may have gaps between its marks, so its centre is a mean and needn't be a level. Weight in a distant band can pull a mark far out, and the centre too.", "Densities of states are of both spins, and are converged to about 5%, except beside narrow peaks and in dips. Those at the Fermi level are averaged over about 0.1 eV, so beside a steep edge they take in its tail.", "The rest of the states lies in shells that aren't named, such as most elements' outer s, or in no orbital, as between the atoms. Most metals' empty p shells aren't projected on, so their neighbours' counts and shares take in part of that weight.", "The d shell of Dy is wide enough to take in part of the neighbours' states, so its weight in the filled states and at the Fermi level can be too high.", "The remaining notes are on the crystal's structure and ground state.", "Dy is calculated as trivalent, with its 4f electrons held in the core, so their moment and levels are left out. Its PAW file is pslibrary's, regenerated with an added f projector that was set by agreement with VASP.", "r²SCAN puts the magnetic metals Cr, Fe and Co too low in energy beside many of their compounds, so one that has been made can seem unstable, most of all where that element is among its competing phases.", "r²SCAN can give a metal moments that are too large, or that the real one lacks, and can choose the wrong order."], "values": {"filled_shells": {"Dy 5d": {"electrons_per_atom": 2.6, "centre_eV": -3.76, "lower_mark_eV": null, "upper_mark_eV": -0.8}, "Fe 3d": {"electrons_per_atom": 6.8, "centre_eV": -3.03, "lower_mark_eV": -5.4, "upper_mark_eV": -0.9}, "P 3p": {"electrons_per_atom": 3.9, "centre_eV": -5.14, "lower_mark_eV": -7.2, "upper_mark_eV": -1.9}}, "states_at_the_fermi_level_per_eV_per_atom": 0.46, "mean_states_per_eV_per_atom_in_ranges_from_the_fermi_level": {"−1.5 to 0 eV": 0.57, "−0.3 to 0 eV": 0.44, "0 to 0.3 eV": 0.52, "0 to 1.5 eV": 0.82}, "shares_at_the_fermi_level_percent": {"Fe 3d": 76, "P 3p": 11, "Dy 5d": 7, "the rest": 7}, "states_at_the_fermi_level_per_eV_per_atom_of_its_element": {"Dy 5d": 0.28, "Fe 3d": 0.63, "P 3p": 0.15}}, "structure": {"cell": {"a": 12.278, "b": 3.622, "c": 10.733}, "sites": [["Dy", "4c", 0.2078, 0.25, 0.0872], ["Fe", "4c", 0.183, 0.25, 0.7895], ["Fe", "4c", 0.19, 0.25, 0.3803], ["Fe", "4c", 0.4351, 0.25, 0.9635], ["Fe", "4c", 0.4764, 0.25, 0.2201], ["Fe", "4c", 0.4964, 0.25, 0.5894], ["P", "4c", 0.1159, 0.25, 0.5879], ["P", "4c", 0.3785, 0.25, 0.7626], ["P", "4c", 0.3797, 0.25, 0.4118]], "relaxed_in": "r²SCAN", "starting_structure": "a calculated one from the Materials Project"}, "ground_state": {"method": "r²SCAN", "program": "our DFT code", "energy_above_hull_meV_per_atom": 13, "magnetic_order_without_4f_moments": "antiferromagnetic"}, "notes_on_the_results": {"notes": ["Part of Dy 5d lies far down, among the s bands, which pull its lower mark down to −10.1 eV, so that isn't given as a value.", "Within 1.5 eV of the Fermi level the density of states, per eV and atom and averaged over about 0.1 eV, is highest (1.03) at +0.70 eV. Within 1.5 eV of the Fermi level it is lowest (0.41) at −0.35 eV."]}, "run_times": {"this_property": ["Our DFT code, r²SCAN single point with density of states (36 atoms, 120 k-points, 648-point k-mesh for the density of states, spin-polarised): 9.9 min on 16 vCPUs (AMD EPYC)."]}}